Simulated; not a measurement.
{"formula": "Sr2PdZrO6", "space_group": "P2_1/c", "property": "spin–orbit splittings at the band edges", "method": {"name": "r²SCAN with spin–orbit coupling", "program": "dft", "known_error": "In our tests on 11 semiconductors with no atom heavier than tellurium, r²SCAN's split-off energies were typically 5% under the measured ones (in Carrier and Wei, arXiv:cond-mat/0403409), while its gaps are usually too narrow, and its spin splittings have had only one test against measurement (Sakano et al., arXiv:1205.3005)."}, "notes": ["The bands, and so the gap, were made self-consistent with spin–orbit coupling, with no atom moved.", "The crystal has an inversion, which with time reversal keeps every level twofold, so no band's spins are split.", "Coordinates of k are in the reciprocal axes of the conventional cell.", "The remaining notes are on the crystal's structure and ground state.", "In our tests on compounds of Rh, Ir, Pd, Pt or Au with oxygen or a halogen, the gap in r²SCAN was typically 30 to 50% narrower than HSE06's, which may itself be too wide."], "structure": {"cell": {"a": 5.691, "b": 5.667, "c": 9.826, "beta": 125.28}, "sites": [["Sr", "4e", 0.2454, 0.0191, 0.7489], ["Pd", "2a", 0, 0, 0], ["Zr", "2d", 0.5, 0, 0.5], ["O", "4e", 0.1907, 0.2287, 0.4712], ["O", "4e", 0.2407, 0.7202, 0.4704], ["O", "4e", 0.3012, 0.0067, 0.2453]], "relaxed_in": "r²SCAN", "starting_structure": "a calculated one from the Alexandria database"}, "values": {"r²SCAN_gap_without_the_coupling_eV": 1.62, "r²SCAN_gap_with_the_coupling_eV": 1.59, "valence_top_at": "zone-boundary point k = (0.5, 0.5, −0.5)", "conduction_bottom_at": "Γ", "valence_spin_splitting_meV": 0, "valence_spin_splitting_coefficient_α_eV_Å": 0, "conduction_spin_splitting_meV": 0, "conduction_spin_splitting_coefficient_α_eV_Å": 0}, "ground_state": {"method": "r²SCAN", "program": "dft", "energy_above_hull_meV_per_atom": 0, "magnetic_order": "none"}, "notes_on_the_results": {"notes": ["Without the coupling, the conduction edge at Γ has three levels within 55 meV. With it, the second pair of levels there lies 52 meV higher than the first, and the third 57 meV higher. The closest fit to one threefold level has a split-off energy of 6.1 meV. That doesn't count as a value, since unrelated levels can fit so small an energy by chance.", "Without the coupling, the valence edge isn't a threefold level that lies clear of the other bands, so it gets no split-off energy."]}, "run_times": {"this_property": ["r²SCAN+SOC single point with band energies (20 atoms, 36 k-points, with a search for the band edges over many further k-points): 15 s on 16 vCPUs (AMD EPYC)."]}}